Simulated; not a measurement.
{"material": "amorphous In₅₀Si₃₀W₂₀ oxide", "nominal_atomic_percent": {"In": 16.95, "O": 66.1, "Si": 10.17, "W": 6.78}, "how_its_cells_were_made": "The learned potential PET-MAD-S 1.6 cooled 6 melts of about 100 atoms (starting temperature 3500 to 4000 K) at 77 to 89 K/ps, with its pressure corrected to DFT's, to 45% of their starting temperature, and then to 300 K in a few ps. VASP, in r²SCAN+rVV10 without spin, then relaxed each glass's atoms and volume at 0 K. Springs kept the hot anions from pairing. So fast a quench leaves more disorder than a real glass has, and the composition may really crystallise or unmix.", "cell": "Number 1 of 5. One cell's values scatter about the glass's.", "atoms_in_the_cell": {"In": 16, "O": 65, "Si": 10, "W": 7}, "structure": {"method": "A learned potential's quench, last relaxed in r²SCAN+rVV10 by our DFT code.", "cubic_cell_side_angstrom": 11.106, "positions_angstrom": {"In": [[10.74, 8.64, 0.04], [0.93, 8.73, 7.96], [6.81, 8.15, 5.45], [7.93, 2.6, 0.18], [10.89, 2.09, 1.76], [8.96, 10.96, 6.62], [1.93, 6.78, 4.48], [10.78, 5.75, 9.08], [4.88, 0.79, 1.53], [5.42, 5.13, 5.95], [6.82, 6.85, 8.73], [0.98, 1.58, 7.4], [8.25, 0.39, 3.26], [5.18, 4.39, 0.14], [5.9, 3.11, 3.22], [5.34, 11.03, 5.15]], "O": [[9.24, 4.47, 8.94], [1.57, 10.36, 9.27], [7.97, 0.16, 8.69], [0.2, 8.37, 3.44], [6.44, 5.97, 10.67], [0.04, 3.99, 2.74], [6.41, 0.05, 0.09], [5.49, 7.31, 6.99], [8.24, 2.85, 7.15], [6.01, 2.63, 1.08], [1.32, 10.73, 3.27], [10.32, 0.6, 8.09], [10.23, 10.38, 4.73], [8.01, 7.59, 7.12], [8.57, 4.62, 0.81], [3.74, 6.66, 5.45], [9.53, 1.69, 10.38], [10.61, 6.69, 7.16], [1.32, 9.06, 1.11], [1.56, 2.94, 1.02], [0.56, 0.47, 0.61], [1.91, 2.98, 4.45], [6.4, 6.38, 4.38], [0.4, 7.63, 9.57], [7.17, 10.17, 5.83], [7.0, 3.22, 9.55], [2.83, 2.6, 7.26], [0.59, 5.35, 5.09], [5.32, 9.13, 4.17], [9.65, 10.09, 10.26], [3.13, 7.94, 8.46], [1.51, 4.75, 8.72], [5.09, 0.19, 8.66], [3.18, 5.07, 0.49], [10.93, 1.59, 3.87], [5.7, 4.93, 2.24], [7.25, 7.04, 1.96], [8.82, 9.53, 2.83], [3.91, 2.26, 2.78], [1.89, 8.18, 6.16], [3.45, 0.69, 11.08], [9.34, 3.8, 4.71], [2.74, 8.56, 3.39], [4.27, 9.99, 1.9], [8.84, 1.82, 1.93], [1.18, 0.21, 5.92], [3.87, 1.25, 5.21], [0.38, 5.38, 0.1], [6.91, 5.04, 7.62], [11.1, 2.96, 6.3], [9.24, 7.92, 4.99], [1.49, 2.03, 9.43], [8.47, 1.33, 5.17], [6.24, 0.87, 3.34], [6.29, 8.83, 9.39], [4.04, 3.33, 9.83], [10.1, 9.21, 7.14], [4.21, 9.73, 6.53], [4.12, 5.05, 7.64], [8.63, 6.97, 9.95], [4.73, 7.33, 2.4], [1.81, 5.92, 2.62], [6.83, 3.5, 5.03], [9.69, 7.22, 1.13], [4.34, 3.88, 4.67]], "Si": [[3.45, 2.54, 4.34], [0.48, 0.26, 4.51], [9.87, 8.97, 3.91], [9.55, 7.75, 6.67], [7.87, 3.9, 8.36], [4.33, 8.8, 2.92], [9.49, 0.37, 9.49], [8.26, 2.92, 5.54], [1.43, 9.23, 2.67], [5.99, 6.41, 2.79]], "W": [[1.58, 4.78, 1.24], [8.24, 6.33, 0.53], [0.15, 3.7, 4.63], [3.73, 8.06, 6.82], [1.81, 0.59, 10.45], [6.4, 10.6, 9.5], [3.05, 3.9, 8.45]]}}, "density": {"method": "The volume that VASP's r²SCAN+rVV10 gave after the learned potential's quench.", "known_error": "It was 4% from the measured density (root mean square) in 45 oxide glasses and dense films.", "g_per_cm3": 5.39}, "thermal_conductivity": {"method": "Calculated by the harmonic theory of Allen and Feldman, in r²SCAN+rVV10 without spin, by our plane-wave PAW DFT code. That relaxed the cell's atoms again at its volume, to 0.003 eV/Å, and found its force constants by perturbation theory, at 500 eV and Γ. They were interpolated to 4×4×4 wavevectors, with the long-ranged forces of the Born charges. A mode's diffusivity sums its couplings to the others by the heat flux, and we gave that sum's delta function a Gaussian's standard deviation of 1.1 meV, which is four spacings of the lower half of the modes. The modes have Bose–Einstein statistics, and the structure is frozen at every temperature. Anharmonicity, the long free paths of sound waves, any electrons' heat and a film's interfaces are left out.", "known_error": "It usually reads low, and it failed its check on films. For about 55 bulk oxide glasses at room temperature, it gave a median 0.8 of the measured value, and 0.65 to 1.1 for eight in ten. About a quarter of those were measured as diffusivities, which we multiplied by our own heat capacities. For 19 oxide and nitride films the median was 0.8 too, but that range was 0.5 to 1.6, and it predicted the changes between one laboratory's films no better than assuming none. In–Zn and In–Ga–Zn oxides read 0.45 to 0.75, and no oxide of Hf or Zr could be checked. Other temperatures are nearly unchecked, and the cold values can be much lower still, as Si₃N₄'s was at 100 K.", "at_300_k_w_per_m_k": 0.566, "along_x_y_and_z_at_300_k_w_per_m_k": [0.599, 0.536, 0.563], "by_temperature_w_per_m_k": {"100 K": 0.356, "150 K": 0.443, "200 K": 0.499, "250 K": 0.537, "300 K": 0.566, "400 K": 0.605, "500 K": 0.628, "600 K": 0.643}}, "dielectric_response": {"method": "Perturbation theory in r²SCAN+rVV10 by our DFT code, on a shifted 2×2×2 mesh, with the ions' part from the harmonic modes at Γ. One soft mode can dominate that part in a cell.", "known_error": "These weren't themselves checked against measurements. In 356 oxide cells both constants were a median 2% above those of a method in VASP, whose static constant erred by about 25% against measured oxides. That one was 1.6 to 1.8 times too high for five of nine films with much La or Zr, and only 0.4 to 0.6 of the four highest measured constants, those of Nb₂O₅, SrTa₂O₆, LaLuO₃ and a bismuth borate.", "electronic_dielectric_constant": 3.36, "static_dielectric_constant": 10.8, "mean_born_charges_e": {"In": 3.43, "O": -1.87, "Si": 3.33, "W": 4.76}}, "notes_on_the_results": {"remarks": ["One melt gave no relaxation. The relaxation stalled."]}, "run_times": ["r²SCAN+rVV10 relaxation, perturbation theory with a field and Allen–Feldman sums in our DFT code (98 atoms): 516 s on 16 vCPUs (AMD EPYC)."]}